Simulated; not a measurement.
{"formula": "Na2Mn2Cl3F3", "space_group": "R32", "property": "magnetic ground state among collinear orders", "method": {"name": "r²SCAN+U (U = 1.7 eV on Mn)", "program": "dft", "known_error": "On oxides and halides with a U in our tests, it told rightly whether a magnet has a net moment or is an antiferromagnet in 158 of 184, missed measured ordered moments by 0.3 μB on average, and gave an order to 10 of 11 that really have none. Its competing phases and elements may have used any of our builds. Put on one zero, their energies agreed within 0.13 meV per atom in nine of ten, but about one magnetic run in fifty ended in another state."}, "notes": ["The moments are spins alone, and a site's is that within a sphere whose radius is about 0.4 of its atom's shortest bond.", "In our tests on five chlorides and bromides, the gap in r²SCAN with a U was up to 1.5 eV too narrow. We have tested no fluoride, whose gap may be several eV too narrow."], "caution": "Some of these results are doubtful; see the notes after them.", "structure": {"cell": {"a": 6.227, "c": 16.178}, "sites": [["Na", "6c", 0, 0, 0.1366], ["Mn", "6c", 0, 0, 0.4095], ["Cl", "9d", 0.3161, 0, 0], ["F", "9e", 0.7422, 0, 0.5]], "relaxed_in": "r²SCAN+U (U = 1.7 eV on Mn)", "starting_structure": "a calculated one, made by putting other elements into a structure from the Materials Project or the Crystallography Open Database and relaxing it with the learned potential PET-OMat"}, "values": {"magnetic_order": "antiferromagnetic", "kind_of_order_is_decided_in_this_method": true, "net_moment_μB_per_formula_unit": 0.0, "site_moments_μB": {"Mn": [4.26, -4.26]}, "list_of_orders": [{"order": "the ground state's order (spins opposed in all of the Mn–Mn pairs at 2.93 Å and all at 4.36 Å)", "energy_meV_per_magnetic_atom": -22}, {"order": "spins opposed in none of the Mn–Mn pairs at 2.93 Å and all at 4.36 Å", "energy_meV_per_magnetic_atom": -17.9}, {"order": "spins opposed in all of the Mn–Mn pairs at 2.93 Å and 2/3 at 4.36 Å", "energy_meV_per_magnetic_atom": -16.4}, {"order": "spins opposed in none of the Mn–Mn pairs at 2.93 Å and 2/3 at 4.36 Å", "energy_meV_per_magnetic_atom": -11.8}, {"order": "parallel spins", "energy_meV_per_magnetic_atom": 0}]}, "ground_state": {"method": "r²SCAN+U", "program": "dft", "energy_above_hull_meV_per_atom": 41}, "notes_on_the_results": {"notes": ["By their coarse meshes of k-points, the list's energies can be several meV off.", "Spins are opposed in all of the Mn–Mn pairs at 2.93 Å. The spins form alternating (001) layers, 2.5 to 2.9 Å apart.", "This is the lowest state found from eight collinear starts. The list's distances and energies, per Mn, are from rougher runs with fewer k-points, on the structure relaxed from parallel spins. With the full k-points, and relaxed only where that promised a gain, this state lies 22 meV per Mn below parallel spins. Relaxing this order promised next to no gain, so its structure is the one to which the parallel start relaxed. The list leaves out further states, from −10.9 up."]}}